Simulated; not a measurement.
{"formula": "Mn2GaAl", "space_group": "Pmmm", "property": "altermagnetism and spin splitting", "method": {"name": "r²SCAN", "program": "dft", "known_error": "Its classing of a given order agreed with a second analysis for all 137 antiferromagnets in our tests, so it is as sure as the calculated order and structure."}, "notes": ["The remaining notes are on the crystal's structure and ground state.", "r²SCAN can give a metal moments that are too large, or that the real one lacks, and can choose the wrong order.", "r²SCAN's large moments on Mn made several metals' volumes over 5% too large in our tests."], "structure": {"cell": {"a": 2.784, "b": 3.63, "c": 5.54}, "sites": [["Mn", "2q", 0, 0, 0.2501], ["Ga", "1f", 0.5, 0.5, 0], ["Al", "1h", 0.5, 0.5, 0.5]], "relaxed_in": "r²SCAN", "starting_structure": "a calculated one from the Alexandria database"}, "values": {"is_altermagnet": false, "largest_spin_moment_within_a_sphere_μB": 3.31}, "ground_state": {"method": "r²SCAN", "program": "dft", "energy_above_hull_meV_per_atom": 0, "magnetic_order": "antiferromagnetic"}, "notes_on_the_results": {"notes": ["In the calculated order, spins are parallel out to 2.78 Å, and opposed in all of the Mn–Mn pairs at 3.63 Å and in none at 3.93 Å. The real crystal's pattern can be another.", "It isn't an altermagnet, since a translation takes one spin's atoms to the other's, which makes the two spins' bands the same at every k-point. None of the orders that were searched is one.", "The remaining notes are on the crystal's structure and ground state.", "The crystal's relaxation began in space group P4/mmm with 4 atoms in the primitive cell, and didn't keep that symmetry."]}}